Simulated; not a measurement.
{"formula": "GdIr2", "space_group": "Fd-3m", "property": "relaxed structure and ground state", "method": {"name": "r²SCAN0", "program": "dft", "in_general": "The crystal is relaxed with density functional theory in a plane-wave PAW code, using r²SCAN0, a hybrid of r²SCAN with a quarter of exact exchange, with spin. DFT starts from a learned potential's guess (PET-MAD or PET-OMat) where that lies near the starting structure, and from the starting structure too where the guess goes far. A few collinear magnetic orders are tried wherever a moment survives, and the relaxation keeps the starting symmetry unless such an order lowers it. All this is at 0 K, for perfectly ordered crystals, without zero-point energy, spin–orbit coupling, a Hubbard U or long-range dispersion forces. Here r²SCAN relaxes each crystal first and searches its magnetic orders. r²SCAN0 then relaxes it again on a coarser k-mesh, and its energy is corrected to the usual mesh by the change that r²SCAN shows between the two. In HSE06, where we tested it, that leaves an error of about 2 meV per atom in an insulator, and up to 20 in a metal. Where both functionals give a crystal no moments and a gap of over 0.15 eV, and r²SCAN shows that the coarser mesh displaces its structure, that is corrected in the same way."}, "notes": ["r²SCAN0 began from r²SCAN's result, and ran on a coarser k-mesh. Its energy is corrected to the usual mesh by the change that r²SCAN shows between the two, which in a metal leaves it uncertain by 5 to 20 meV per atom."], "values": {"volume_Å3_per_atom": 17.79, "density_g_per_cm3": 16.85, "formation_energy_eV_per_atom": -0.872, "band_gap_eV": 0.0, "magnetic_order": "ferromagnetic", "net_spin_moment_μB_per_formula_unit": 7.13, "largest_atomic_spin_moment_μB": 7.18}, "structure": {"origin_choice": 2, "cell": {"a": 7.53}, "sites": [["Gd", "8a", 0.125, 0.125, 0.125], ["Ir", "16d", 0.5, 0.5, 0.5]], "relaxed_in": "r²SCAN0", "starting_structure": "a measured one from the Crystallography Open Database", "before_relaxation": {"space_group": "Fd-3m", "origin_choice": 2, "cell": {"a": 7.55}, "sites": [["Gd", "8a", 0.125, 0.125, 0.125], ["Ir", "16d", 0.5, 0.5, 0.5]]}}, "measured": ["Measured at an unlisted temperature: a = 7.550 Å (Compton and Matthias, Acta Crystallographica 12, 651, 1959; COD 2310173). The relaxed volume is 0.8% smaller."], "notes_on_the_results": {"notes": ["Relaxed GdIr₂: space group Fd-3m, 6 atoms in the primitive cell, 17.79 Å³ per atom, 16.85 g/cm³", "Neighbours: Gd has 12 Ir at 3.12 Å and 4 Gd at 3.26 Å. Ir has 6 Ir at 2.66 Å and 6 Gd at 3.12 Å [icosahedron].", "Formation energy: −0.872 eV per atom, from hcp Gd (space group P6_3/mmc, antiferromagnetic in the lowest state that our search found in r²SCAN0, unlike the real metal) and fcc Ir (space group Fm-3m).", "Magnetism: undecided, since r²SCAN0 can't rank its best parallel and opposed orders. The results here are for the one that is ferromagnetic, with a net moment of 7.13 μB per formula unit (μ₀M = 1.556 T). The moments within atomic spheres, whose radii are about 0.4 of each atom's shortest bond and so grow with it, are Gd 7.18, Ir −0.14 μB. r²SCAN searched the magnetic orders from six collinear starts, and its best with opposed spins was then relaxed in r²SCAN0 too. In r²SCAN0 that lies 34 meV per Gd above parallel spins, give or take 60 on these k-meshes, which is too little to rank them. In r²SCAN itself, the best order with opposed spins lies 18.3 meV per Gd above parallel spins.", "r²SCAN had relaxed the crystal to 18.04 Å³ per atom.", "Band gap (r²SCAN0): none, so it is a metal."]}, "run_times": {"this_calculation": ["r²SCAN single point, 12 runs (spin-polarised): from 6 s (6 atoms, 128 k-points) to 47 s (12 atoms, 256 k-points, light settings) on 4 vCPUs (AMD EPYC), summing to 4.2 min.", "r²SCAN single point, 4 runs (spin-polarised): from 11 s (12 atoms, 500 k-points) to 85 s (24 atoms, 108 k-points, light settings) on 16 vCPUs, summing to 2.0 min.", "r²SCAN relaxation (6 atoms, 7×7×7 k-mesh, spin-polarised, 4 steps): 15 s on 4 vCPUs (AMD EPYC).", "r²SCAN0 single point, 4 runs (spin-polarised): from 38 s (6 atoms, 128 k-points) to 7.8 min (12 atoms, 64 k-points) on 16 vCPUs, summing to 15 min.", "PBEsol+U single point, 4 runs (spin-polarised): from 5 s (6 atoms, 3×3×3 k-mesh) to 11 s (12 atoms, 16 k-points) on 4 vCPUs, summing to 32 s.", "PBEsol+U search for the lowest filling of the orbitals, 2 runs (spin-polarised, light settings): 3 s (6 atoms, 3×3×3 k-mesh) and 19 s (12 atoms, 16 k-points) on 4 vCPUs.", "r²SCAN0 relaxation, 2 runs (spin-polarised, 5 steps): 1.9 min (6 atoms, 128 k-points) and 19 min (12 atoms, 64 k-points) on 16 vCPUs.", "Together these used 10 vCPU-hours."]}}